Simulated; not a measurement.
{"material": "amorphous HfTiO₄ on InGaAs₂", "family": "amorphous insulators on silicon, germanium and other cubic channels", "design": {"channel": "InGaAs2", "host": "Ti", "guest": "Hf", "share": 0.5, "nitrogen": 0}, "what": "one cell of amorphous HfTiO₄", "formula": "Hf17Ti17O68", "method": "Quenched from the melt with the learned potential PET-MAD, which also gave the vibrations, and relaxed with its cell in r²SCAN (our DFT code). The gap with vibrations is from one snapshot, so its difference from the gap at rest is noisy. A gap is at Γ. It passes over one filled level for every 20 anions, and up to as many empty ones that are spread over fewer than ten atoms. The optical permittivity is from r²SCAN in VASP.", "check_against_measurements": {"summary": "This method failed its check, against internal photoemission from one group on 12 channels and photoemission from seven groups on silicon. Between channels, a change in the insulator's conduction edge over the channel's valence edge was 0.68 eV off (root mean square), where 0.5 was allowed and predicting no change gives 0.70. A change of insulator was 0.69 eV off for electrons, against 0.64, and 0.87 for holes, against 0.92. Without silica, both were about twice as far off as predicting no change. Against internal photoemission, the conduction edges of insulators other than silica lay 0.5 eV too low on silicon, on average, and 0.5 eV too high on germanium. Barriers for holes were 0.7 eV too high on average, and Al₂O₃'s and HfO₂'s on silicon 0.9 to 2.3 eV too high. Nine of the alloy channels weren't compared, SiGe among them. The channel's gap, which the barrier for electrons subtracts, is unchecked, as are the density, the permittivity and the bonds.", "properties": {}}, "caveats": ["By our own rule, a cell is partly crystallised if its cations' strongest Bragg peak is over half a perfect crystal's. Glassy ones have 0.15 to 0.4 of it, and some lie between.", "The hybrid's gaps of these glasses can miss those of real films by about 2 eV either way. Silica's is 9.9 eV against a measured 8.9 (Afanas'ev and Stesmans, 2000)."], "quench_ps": 14.1, "partly_crystallised": false, "density_g_cm3": 6.199, "optical_permittivity_zz": 4.474, "gap_ev": {"r2scan": 3.304, "hse06": 4.496, "dielectric_dependent_pbe0": 5.011, "dielectric_dependent_pbe0_with_vibrations": 5.129}, "cations": {"Hf": {"anions_around": 6.294, "median_bond_angstrom": 2.103}, "Ti": {"anions_around": 5.353, "median_bond_angstrom": 1.939}}, "largest_force_left_ev_angstrom": 0.051, "structure_from_learned_potential": {"lattice_angstrom": [[10.954, 0.0, 0.0], [0.0, 10.954, 0.0], [0.0, 0.0, 10.954]], "sites_fractional": [["O", 0.5485, 0.8436, 0.7533], ["Hf", 0.7645, 0.0182, 0.0408], ["Hf", 0.1164, 0.2697, 0.9278], ["Hf", 0.7436, 0.5791, 0.0301], ["O", 0.5417, 0.3095, 0.8041], ["O", 0.8943, 0.2298, 0.6568], ["O", 0.1498, 0.9281, 0.0573], ["Hf", 0.2403, 0.7898, 0.987], ["Hf", 0.5956, 0.0492, 0.5826], ["Ti", 0.4628, 0.7738, 0.6227], ["O", 0.9245, 0.6191, 0.4935], ["O", 0.2628, 0.3041, 0.8097], ["Hf", 0.868, 0.0803, 0.7548], ["Ti", 0.1583, 0.584, 0.1693], ["O", 0.6871, 0.4284, 0.9288], ["O", 0.6379, 0.6494, 0.882], ["O", 0.3268, 0.2887, 0.5281], ["O", 0.8575, 0.6888, 0.9196], ["Ti", 0.4782, 0.2689, 0.4183], ["O", 0.9422, 0.0308, 0.0875], ["Ti", 0.3786, 0.1764, 0.1081], ["Hf", 0.7298, 0.8013, 0.8226], ["O", 0.1182, 0.8545, 0.8404], ["O", 0.7564, 0.1496, 0.9029], ["O", 0.42, 0.5321, 0.2618], ["O", 0.933, 0.9632, 0.6366], ["O", 0.4694, 0.331, 0.0788], ["O", 0.5462, 0.2269, 0.573], ["O", 0.1399, 0.0767, 0.2735], ["Hf", 0.9152, 0.8195, 0.5287], ["O", 0.7194, 0.4722, 0.6639], ["O", 0.2007, 0.6139, 0.331], ["Ti", 0.9077, 0.2072, 0.4966], ["O", 0.2677, 0.8476, 0.337], ["O", 0.2127, 0.5655, 0.6543], ["O", 0.0803, 0.6802, 0.0514], ["O", 0.7483, 0.7165, 0.1596], ["Hf", 0.1982, 0.2319, 0.3881], ["O", 0.7867, 0.7459, 0.6588], ["O", 0.2354, 0.4573, 0.0985], ["O", 0.7587, 0.113, 0.4846], ["O", 0.0409, 0.1146, 0.8585], ["Ti", 0.5914, 0.4747, 0.281], ["O", 0.572, 0.5462, 0.1156], ["O", 0.3583, 0.2479, 0.2866], ["O", 0.7491, 0.7952, 0.4328], ["Hf", 0.7038, 0.1337, 0.3005], ["O", 0.0633, 0.1408, 0.4873], ["O", 0.4998, 0.9031, 0.5153], ["Hf", 0.3213, 0.4926, 0.5187], ["O", 0.0015, 0.5287, 0.2476], ["O", 0.4044, 0.4516, 0.6853], ["Ti", 0.153, 0.7363, 0.7047], ["O", 0.4064, 0.5183, 0.9103], ["O", 0.4074, 0.0332, 0.1787], ["O", 0.5447, 0.0914, 0.389], ["O", 0.9074, 0.3725, 0.4443], ["O", 0.6878, 0.1698, 0.1187], ["O", 0.7077, 0.0013, 0.7141], ["Hf", 0.6211, 0.2632, 0.9657], ["O", 0.5035, 0.7972, 0.2864], ["O", 0.563, 0.6367, 0.635], ["O", 0.6663, 0.5834, 0.3713], ["O", 0.3065, 0.684, 0.127], ["O", 0.3189, 0.7845, 0.6921], ["Ti", 0.4974, 0.9725, 0.8699], ["Ti", 0.2626, 0.4926, 0.804], ["Ti", 0.0381, 0.9639, 0.9448], ["Ti", 0.3574, 0.6879, 0.3114], ["O", 0.482, 0.1254, 0.9654], ["O", 0.9718, 0.9046, 0.3805], ["Hf", 0.5819, 0.4988, 0.7788], ["Ti", 0.0128, 0.6072, 0.9045], ["O", 0.7089, 0.9593, 0.2238], ["Hf", 0.4062, 0.2488, 0.7018], ["O", 0.2932, 0.0609, 0.4478], ["Hf", 0.7305, 0.6056, 0.5484], ["O", 0.4891, 0.4328, 0.4414], ["O", 0.3859, 0.6646, 0.4771], ["Hf", 0.4147, 0.9613, 0.3438], ["O", 0.9807, 0.2698, 0.0569], ["O", 0.6386, 0.9136, 0.9563], ["Ti", 0.4098, 0.493, 0.079], ["O", 0.209, 0.6451, 0.8673], ["O", 0.1092, 0.8135, 0.5585], ["O", 0.0748, 0.3008, 0.2613], ["O", 0.2268, 0.19, 0.0463], ["O", 0.4564, 0.0701, 0.7228], ["O", 0.8698, 0.9302, 0.892], ["Ti", 0.0167, 0.1515, 0.1947], ["O", 0.766, 0.4359, 0.182], ["O", 0.9205, 0.4979, 0.0209], ["O", 0.1571, 0.4165, 0.4586], ["Ti", 0.9237, 0.4033, 0.1574], ["Ti", 0.0103, 0.4954, 0.4165], ["Hf", 0.1384, 0.9512, 0.4227], ["O", 0.8839, 0.1722, 0.2951], ["O", 0.38, 0.8905, 0.9349], ["O", 0.6173, 0.3026, 0.3156], ["O", 0.0957, 0.4473, 0.8681], ["O", 0.0097, 0.6568, 0.7449], ["Ti", 0.6799, 0.7956, 0.2813]]}, "structure_after_r2scan": {"lattice_angstrom": [[11.044, 0.234, 0.06], [0.234, 10.991, 0.104], [0.06, 0.104, 10.899]], "sites_fractional": [["O", 0.5469, 0.845, 0.7521], ["Hf", 0.7633, 0.0111, 0.0394], ["Hf", 0.1153, 0.2678, 0.9167], ["Hf", 0.7464, 0.5707, 0.0265], ["O", 0.544, 0.3102, 0.8014], ["O", 0.8846, 0.2252, 0.6549], ["O", 0.1486, 0.9328, 0.0563], ["Hf", 0.241, 0.7939, 0.9858], ["Hf", 0.5928, 0.0469, 0.5828], ["Ti", 0.4618, 0.7739, 0.6228], ["O", 0.9246, 0.6138, 0.4993], ["O", 0.262, 0.3056, 0.8013], ["Hf", 0.8642, 0.0736, 0.7513], ["Ti", 0.1653, 0.5952, 0.1843], ["O", 0.694, 0.4208, 0.9263], ["O", 0.6397, 0.6452, 0.8791], ["O", 0.3242, 0.2939, 0.5234], ["O", 0.8543, 0.6884, 0.9217], ["Ti", 0.4719, 0.2704, 0.4113], ["O", 0.9377, 0.0348, 0.086], ["Ti", 0.3793, 0.1737, 0.1008], ["Hf", 0.7289, 0.798, 0.8215], ["O", 0.1208, 0.8594, 0.8397], ["O", 0.7544, 0.1433, 0.8994], ["O", 0.4327, 0.551, 0.2516], ["O", 0.93, 0.9595, 0.6291], ["O", 0.4704, 0.3236, 0.0793], ["O", 0.5442, 0.2269, 0.5657], ["O", 0.1378, 0.0778, 0.2727], ["Hf", 0.9165, 0.8137, 0.526], ["O", 0.7232, 0.4682, 0.6636], ["O", 0.2203, 0.6008, 0.3484], ["Ti", 0.8979, 0.2034, 0.4944], ["O", 0.2698, 0.8512, 0.3487], ["O", 0.2101, 0.5678, 0.654], ["O", 0.0817, 0.6837, 0.0531], ["O", 0.7394, 0.7081, 0.1557], ["Hf", 0.1933, 0.2327, 0.3898], ["O", 0.7858, 0.7458, 0.6561], ["O", 0.2472, 0.4726, 0.115], ["O", 0.7531, 0.1099, 0.4842], ["O", 0.0368, 0.1152, 0.8532], ["Ti", 0.595, 0.475, 0.2846], ["O", 0.5815, 0.5273, 0.1114], ["O", 0.3508, 0.2471, 0.2851], ["O", 0.754, 0.7905, 0.4271], ["Hf", 0.7022, 0.1295, 0.2991], ["O", 0.0573, 0.1405, 0.4869], ["O", 0.4979, 0.906, 0.5168], ["Hf", 0.3089, 0.4999, 0.5089], ["O", 0.0102, 0.5329, 0.2533], ["O", 0.4055, 0.4557, 0.6805], ["Ti", 0.1543, 0.7386, 0.7073], ["O", 0.4096, 0.5127, 0.9114], ["O", 0.4034, 0.0318, 0.1778], ["O", 0.541, 0.0917, 0.3848], ["O", 0.8903, 0.3696, 0.4438], ["O", 0.6856, 0.1646, 0.1169], ["O", 0.7061, 0.9977, 0.7146], ["Hf", 0.6234, 0.2605, 0.9618], ["O", 0.5052, 0.8031, 0.2907], ["O", 0.567, 0.6376, 0.6372], ["O", 0.6674, 0.58, 0.3762], ["O", 0.2936, 0.7079, 0.1436], ["O", 0.3194, 0.7848, 0.6942], ["Ti", 0.4966, 0.9715, 0.8683], ["Ti", 0.2664, 0.4943, 0.8038], ["Ti", 0.036, 0.9671, 0.9441], ["Ti", 0.3665, 0.6985, 0.3158], ["O", 0.4834, 0.1245, 0.9635], ["O", 0.9751, 0.9014, 0.3779], ["Hf", 0.5845, 0.4977, 0.7766], ["Ti", 0.0162, 0.6115, 0.914], ["O", 0.7121, 0.955, 0.2227], ["Hf", 0.4101, 0.2575, 0.6971], ["O", 0.2858, 0.0643, 0.4513], ["Hf", 0.7332, 0.6044, 0.5496], ["O", 0.478, 0.4344, 0.43], ["O", 0.3918, 0.6661, 0.4817], ["Hf", 0.4101, 0.9677, 0.3481], ["O", 0.988, 0.2711, 0.0558], ["O", 0.6391, 0.9123, 0.9542], ["Ti", 0.4192, 0.4858, 0.0797], ["O", 0.2161, 0.6469, 0.8692], ["O", 0.1083, 0.8107, 0.5584], ["O", 0.0634, 0.3012, 0.2649], ["O", 0.2299, 0.1962, 0.036], ["O", 0.4573, 0.0754, 0.7223], ["O", 0.8724, 0.9269, 0.8922], ["Ti", 0.0114, 0.1484, 0.1935], ["O", 0.7802, 0.4345, 0.1882], ["O", 0.9274, 0.5009, 0.0219], ["O", 0.1438, 0.4113, 0.4656], ["Ti", 0.937, 0.4059, 0.1614], ["Ti", 0.9985, 0.4842, 0.4201], ["Hf", 0.1324, 0.955, 0.4288], ["O", 0.8804, 0.166, 0.2968], ["O", 0.3791, 0.8924, 0.935], ["O", 0.6156, 0.3012, 0.3124], ["O", 0.1049, 0.4523, 0.8761], ["O", 0.0134, 0.6672, 0.7526], ["Ti", 0.6801, 0.7936, 0.2786]]}, "run_times": ["r²SCAN and HSE06 on the channel's crystal in our DFT code (8 atoms): 279 s on 16 vCPUs (AMD EPYC).", "melt, quench and vibrations of the glass with PET-MAD, 6 runs (102 atoms): 2,140 to 2,190 s each on 4 vCPUs (AMD EPYC).", "r²SCAN relaxation of the glass in our DFT code, 6 runs (102 atoms): 198 to 529 s each on 16 vCPUs (AMD EPYC, Intel Xeon).", "levels of the glass in our DFT code, once with HSE06 and twice with dielectric-dependent PBE0, 6 runs (102 atoms): 435 to 1,007 s each on 16 vCPUs (AMD EPYC, Intel Xeon).", "melt and quench of the insulator on the channel with PET-MAD, 10 runs (238 atoms): 648 to 1,437 s each on 16 vCPUs (AMD EPYC, Intel Xeon).", "r²SCAN relaxation of the stack in our DFT code, 10 runs (238 atoms): 270 to 818 s each on 16 vCPUs (AMD EPYC, Intel Xeon)."]}